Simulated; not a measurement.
{"formula": "C6H18Cl2N2O2Zn", "space_group": "P2_1", "property": "effective masses", "method": {"name": "r²SCAN+rVV10 without spin–orbit coupling or phonons, as the bare bands' conductivity masses, averaged over each edge's carriers at 300 K", "program": "The DFT code and BoltzTraP2 26.3.1"}, "notes": ["A carrier's mass is the harmonic mean over directions.", "The distance to the next band is the least at one k-point, among the states within 0.1 eV of the edge.", "A density-of-states mass gives the effective density of states at 300 K, and can lie under the conductivity mass where a band isn't parabolic.", "The remaining notes are on the crystal's structure and ground state.", "In a crystal of molecules, the gap in r²SCAN+rVV10 was typically 35 to 45% narrower than by G₀W₀ in our tests."], "caution": "Some of these results are doubtful; see the notes after them.", "values": {"electron_mass_mₑ": 0.62, "electron_masses_by_direction_mₑ": {"along c": 0.54, "along b": 0.64, "normal to the bc plane": 0.69}, "electron_density_of_states_mass_mₑ": 0.61, "effective_density_of_conduction_states_at_300_K_per_cm3": 1.2e+19, "conduction_bottom_at": "Γ", "distance_to_the_next_conduction_band_eV": 0.73, "hole_mass_mₑ": 14, "hole_masses_by_direction_mₑ": {"at 15° from c": 10, "along b": 13, "at 15° from the normal to the bc plane": 23}, "hole_density_of_states_mass_mₑ": 8.7, "effective_density_of_valence_states_at_300_K_per_cm3": 6.5e+20, "valence_top_at": "Γ", "distance_to_the_next_valence_band_eV": 0.0}, "structure": {"cell": {"a": 6.47, "b": 10.247, "c": 9.597, "beta": 109.22}, "sites": [["N", "2a", 0.0655, 0, 0.3265], ["N", "2a", 0.069, 0.5444, 0.1943], ["H", "2a", 0.0044, 0.681, 0.0241], ["H", "2a", 0.0206, 0.8675, 0.4793], ["H", "2a", 0.0268, 0.6555, 0.5625], ["H", "2a", 0.0379, 0.8968, 0.9671], ["H", "2a", 0.148, 0.89, 0.817], ["H", "2a", 0.1688, 0.6459, 0.7594], ["H", "2a", 0.176, 0.1307, 0.1984], ["H", "2a", 0.1999, 0.4128, 0.3682], ["H", "2a", 0.2159, 0.5666, 0.0293], ["H", "2a", 0.2309, 0.5336, 0.6368], ["H", "2a", 0.2261, 0.9878, 0.556], ["H", "2a", 0.2429, 1.0099, 0.9578], ["H", "2a", 0.267, 0.6959, 0.1636], ["H", "2a", 0.2777, 0.8552, 0.4471], ["H", "2a", 0.3271, 0.4092, 0.2277], ["H", "2a", 0.3252, 0.1357, 0.392], ["H", "2a", 0.3589, 0.0009, 0.2807], ["H", "2a", 0.3766, 0.543, 0.356], ["Zn", "2a", 0.2094, 0.268, 0.7955], ["C", "2a", 0.103, 0.5921, 0.6566], ["C", "2a", 0.1025, 0.9523, 0.8939], ["C", "2a", 0.1464, 0.6286, 0.0949], ["C", "2a", 0.1564, 0.9212, 0.4638], ["C", "2a", 0.2463, 0.073, 0.2976], ["C", "2a", 0.2583, 0.4709, 0.2941], ["O", "2a", 0.0163, 0.1194, 0.7161], ["O", "2a", 0.0285, 0.4208, 0.7961], ["Cl", "2a", 0.3836, 0.2775, 0.6265], ["Cl", "2a", 0.4257, 0.256, 0.0323]], "relaxed_in": "r²SCAN+rVV10", "starting_structure": "a measured one from the Crystallography Open Database"}, "ground_state": {"method": "r²SCAN+rVV10", "program": "dft", "energy_above_hull_meV_per_atom": 242, "magnetic_order": "none"}, "notes_on_the_results": {"on_the_method": {"known_error": "We have no test on crystals of molecules or on bands as narrow as its holes', whose masses depend strongly on the functional, and whose real carriers often hop as small polarons."}}, "run_times": {"this_property": ["r²SCAN+rVV10 single point with band energies, 5 runs (62 atoms, 20 k-points): from 28 s (bands at 38 k-points) to 2.3 min (bands at 320 k-points) on 16 vCPUs, summing to 7.8 min.", "BoltzTraP2, band interpolation and Boltzmann transport (62 atoms, 8 bands, 278 irreducible k-points): 4 s on 4 vCPUs (AMD EPYC).", "Together these used 2.1 vCPU-hours."]}}